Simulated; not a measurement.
{"molecule": "ScCl2(OiPr)", "what": "How dichloro(isopropoxo)scandium ionises, takes up an electron and breaks into ions, in the gas", "formula": "C3H7Cl2OSc", "ligands": {"OiPr": "isopropoxo"}, "about": "Each species is calculated as one molecule in vacuum, in its lowest form found. Molecules are chosen to fill series, and some have never been made.", "series": ["The ions of MCl2(OiPr), in the gas", "The ions of ScCl2X, in the gas", "Ions by the loss of Cl from MCl2(OiPr), in the gas", "Ions by the loss of Cl from ScCl2X, in the gas", "Ions by the loss of OiPr from MCl2(OiPr), in the gas", "Ions by the loss of X from ScCl2X, in the gas"], "method": {"program": "PySCF 2.15.1, with density fitting. Our own code converges most of its orbitals, by direct minimisation, moves the atoms, and does some of its sums in a faster order.", "structures": "Relaxed in ωB97X-D3(BJ) and def2-TZVP (def2-SVP on C and H past 12 atoms), with core potentials beyond Kr, and with diffuse s and p functions for an anion. Differences of its forces gave the harmonic vibrations. Hirshfeld's charges and spins rest on spherical, spin-restricted Hartree–Fock atoms in their ground configurations, with fractional fillings.", "search": "A neutral's shapes, conformers and spins were searched with the learned potential OrbMol-v2, and then with DFT. Each ion was relaxed in its likely spins, first in def2-SVP, from the neutral's structure, from forms that the potential proposed and, with up to 8 atoms, from stretched and bent ones. It's the lowest form that any start reached, even if its bonds changed. Other isomers weren't searched for, and may lie lower.", "energies": "Differences of single points on those structures, with all electrons and scalar relativity (X2C), in x2c-TZVPPall with diffuse s, p and d functions (on H, x2c-TZVPall with a diffuse s). Each electronic state is the lowest found in ωB97X-D3(BJ), and the other methods start from it. Open shells are unrestricted, and so is a singlet where that was found to lower it. The main method is ωB97M-V, whose VV10 term is added after convergence, and B2GP-PLYP is a double hybrid. Each species has the spin that is lowest in ωB97M-V, unless all three other functionals put another lower. PBE0, and r²SCAN more so, tend to spread a hole or an extra electron too widely, which makes such ions too stable. An anion counts only if it holds its electron, in ωB97M-V and at its own structure, since the energy of one that doesn't depends on the basis.", "CCSD(T)": "On BHandHLYP's determinant of the same state, in x2c-QZVPPall with diffuse s to f functions (on H, x2c-TZVPPall with diffuse s and p). The empty orbitals are cut to the natural ones with fillings over about 10⁻⁴, and MP2 adds the rest. The valence is correlated, with the outer core of groups 1 to 12 and the filled d shell of groups 13 and 14. It isn't extrapolated to a complete basis.", "shared_terms": "Every method's value includes the same spin–orbit shift, from two-component X2C with Boettger's screening, in a split-valence basis, with 30% exact and 70% non-collinear Slater exchange, whose spin part is scaled where a transition metal's spin would otherwise change. In tests that scaling itself lowered a state by up to 0.14 eV (2% of an ionisation energy), and which states had it isn't recorded. The shift can also miss much of a degenerate level's lowering, which matters most in small radicals of heavy metals. Adiabatic values and thresholds are for 0 K, with the same unscaled zero-point energies. Vertical ones have none. An affinity is positive where the anion lies below the neutral.", "neutrals_whose_search_was_refined_in_PBE0-D3(BJ)_in_dft": ["ScCl2(OiPr)", "ScCl2", "OiPr"]}, "checks_against_measurements": ["On 24 measured vertical ionisation energies of transition metals' compounds (d⁰ and d¹⁰ halides and oxides, metallocenes and two carbonyls), ωB97M-V is off by a mean of 0.22 eV (2.3%), which passes the limit of 5% that was set beforehand, as do its trends. It had no case like this one, so this counts as unchecked.", "On 23 measured adiabatic ionisation energies of transition metals' compounds (small oxides, carbonyls, Cp compounds and three monofluorides), ωB97M-V is off by a mean of 0.22 eV (2.9%), which passes the limit of 5% that was set beforehand, as do its trends. It had no case like this one, so this counts as unchecked.", "On 36 measured adiabatic electron affinities of transition metals' compounds (mostly oxides and carbonyls, with only two halides), ωB97M-V is off by a mean of 0.20 eV (9.8%), which passes the limit of 12% that was set beforehand, as do its trends. It had no case like this one, so this counts as unchecked.", "On 14 measured vertical detachment energies (two thirds of them of metal halides' closed-shell anions), ωB97M-V is off by a mean of 0.13 eV (2.7%), but that is too few to judge. It gave no value for 1 more. Its mean signed error is -2.0%, and its largest is 0.22 eV. Its differences between related molecules are 17% off, and 5 of the 5 that are clearly not zero have the right sign. The other methods' mean errors are PBE0-D3(BJ) 11.1% on 14, r²SCAN-D4 15.0% on 14, B2GP-PLYP-D3(BJ) 5.4% on 14, CCSD(T) 1.2% on 14.", "On 16 measured thresholds of dissociative ionisation (of halomethanes, three hydrides and three carbonyls), ωB97M-V is off by a mean of 0.25 eV (2.1%), which passes the limit of 3% that was set beforehand, as do its trends. It had no case like this one, so this counts as unchecked.", "Vertical affinities and the other thresholds have no check of their own."], "check_of_the_search": "120 of these molecules, of up to 25 atoms, were drawn at random and calculated again from other starts, with twice the search. Of 63 main-group ones, 59 kept their ionisation energies and adiabatic affinity within 0.05 eV (about 0.5% of an ionisation energy), and in 1 a value changed by over 0.2 eV or only one search found the ion. Of 57 with a transition metal, 54 kept their ionisation energies and adiabatic affinity within 0.05 eV (about 0.5% of an ionisation energy), and in none a value changed by over 0.2 eV or only one search found the ion.", "check_in_a_second_code": "Psi4 1.11 repeated ωB97M-V's single points for 56 small molecules drawn at random, from its own first guess and with no search for the electronic state. Of 99 adiabatic ionisation energies and affinities, 88 agree within 0.02 eV (about 0.2% of an ionisation energy, or 1% of an affinity), and 9 differ by over 0.1 eV. In 8 of those Psi4's total energies are the higher, as they would be if it stopped in a higher state. The median difference is 0.3 meV. ", "doubts": ["Some of these results are doubtful; see the notes after them."], "ionisation": {"vertical_ionisation_energy": {"eV": {"ωB97M-V": 10.53, "PBE0-D3(BJ)": 10.09, "r²SCAN-D4": 9.76, "B2GP-PLYP-D3(BJ)": 10.68, "CCSD(T)": 10.72}, "agreement": "They agree on its sign, and span 0.96 eV (9% of ωB97M-V's).", "of_which_eV": {"spin–orbit": 0.0}}, "adiabatic_ionisation_energy": {"eV": {"ωB97M-V": 9.7, "PBE0-D3(BJ)": 9.52, "r²SCAN-D4": 9.36, "B2GP-PLYP-D3(BJ)": 9.81, "CCSD(T)": 9.89}, "agreement": "They agree on its sign, and span 0.53 eV (5% of ωB97M-V's).", "of_which_eV": {"zero-point": -0.08, "spin–orbit": 0.0}}, "the_ion's_relaxation_from_the_neutral's_structure_in_ωB97M-V_eV": -0.75, "the_orbital_that_is_emptied_in_ωB97M-V": {"percent_on": {"O 2p": 54, "C 2p": 16, "Cl 3p": 14, "H 1s": 12}, "rms_radius_Å": 2.0, "without_that_electron_it_is_a": "doublet"}}, "attachment": {"vertical_electron_affinity": {"eV": {"ωB97M-V": 0.94, "PBE0-D3(BJ)": 1.01, "r²SCAN-D4": 1.03, "B2GP-PLYP-D3(BJ)": 0.89, "CCSD(T)": 0.91}, "agreement": "They agree on its sign, and span 0.14 eV (15% of ωB97M-V's).", "of_which_eV": {"spin–orbit": 0.0}}, "adiabatic_electron_affinity": {"eV": {"ωB97M-V": 1.24, "PBE0-D3(BJ)": 1.23, "r²SCAN-D4": 1.25, "B2GP-PLYP-D3(BJ)": 1.12, "CCSD(T)": 1.11}, "agreement": "They agree on its sign, and span 0.14 eV (11% of ωB97M-V's).", "of_which_eV": {"zero-point": 0.05, "spin–orbit": 0.0}}, "anion's_vertical_detachment_energy": {"eV": {"ωB97M-V": 1.48, "PBE0-D3(BJ)": 1.49, "r²SCAN-D4": 1.48, "B2GP-PLYP-D3(BJ)": 1.36, "CCSD(T)": 1.37}, "agreement": "They agree on its sign, and span 0.13 eV (9% of ωB97M-V's).", "of_which_eV": {"spin–orbit": 0.0}}, "the_ion's_relaxation_from_the_neutral's_structure_in_ωB97M-V_eV": -0.26, "the_extra_electron's_orbital_in_the_relaxed_anion_in_ωB97M-V": {"percent_on": {"Sc 3d": 56, "Sc 4s": 29, "beyond the free atoms' filled and partly filled shells": 15}, "rms_radius_Å": 1.7, "without_that_electron_it_is_a": "singlet"}}, "breaking": {"a_threshold_is": "The least energy that an electron has to bring, for two parts at rest in their lowest forms. An ion can appear later than that, since no barrier or rate of breaking is calculated, and attachment happens only at the molecule's resonances, which aren't calculated either. A negative threshold means that the step gives out energy. To break a bond into neutrals or an ion pair, an electron usually has to excite the molecule first, which can take several eV more than the energy given. Only the breaks that are listed were calculated, and another, such as one within a ligand or the loss of H2 or HX, may need less.", "breaks": [{"parts": [{"species": "ScCl(OiPr)", "name": "chloro(isopropoxo)scandium", "spins": {"ScCl(OiPr)": "doublet", "ScCl(OiPr)⁺": "singlet", "ScCl(OiPr)⁻": "singlet"}, "in_ωB97M-V_eV": {"adiabatic ionisation energy": 6.23, "adiabatic electron affinity": 1.02}}, {"species": "Cl", "name": "chlorine atom", "spins": {"Cl": "doublet", "Cl⁺": "triplet", "Cl⁻": "singlet"}, "in_ωB97M-V_eV": {"adiabatic ionisation energy": 12.99, "adiabatic electron affinity": 3.59}}], "thresholds": [{"bond dissociation energy at 0 K": "ScCl2(OiPr) → ScCl(OiPr) + Cl", "eV": {"ωB97M-V": 5.24, "PBE0-D3(BJ)": 5.2, "r²SCAN-D4": 5.3, "B2GP-PLYP-D3(BJ)": 5.27, "CCSD(T)": 5.31}, "agreement": "They agree on its sign, and span 0.11 eV (2% of ωB97M-V's).", "of_which_eV": {"zero-point": -0.04, "spin–orbit": -0.04}}, {"dissociative ionisation": "e⁻ + ScCl2(OiPr) → ScCl(OiPr)⁺ + Cl + 2 e⁻", "eV": {"ωB97M-V": 11.48, "PBE0-D3(BJ)": 11.4, "r²SCAN-D4": 11.4, "B2GP-PLYP-D3(BJ)": 11.5, "CCSD(T)": 11.56}, "agreement": "They agree on its sign, and span 0.16 eV (1% of ωB97M-V's).", "of_which_eV": {"zero-point": -0.02, "spin–orbit": -0.04}, "dissociation_energy_of_ScCl2(OiPr)⁺_into_these_in_ωB97M-V_eV": 1.78}, {"dissociative ionisation": "e⁻ + ScCl2(OiPr) → ScCl(OiPr) + Cl⁺ + 2 e⁻", "eV": {"ωB97M-V": 18.23, "PBE0-D3(BJ)": 18.17, "r²SCAN-D4": 18.33, "B2GP-PLYP-D3(BJ)": 18.16, "CCSD(T)": 18.22}, "agreement": "They agree on its sign, and span 0.17 eV (1% of ωB97M-V's).", "of_which_eV": {"zero-point": -0.04, "spin–orbit": -0.01}, "dissociation_energy_of_ScCl2(OiPr)⁺_into_these_in_ωB97M-V_eV": 8.53}, {"dissociative attachment": "e⁻ + ScCl2(OiPr) → ScCl(OiPr)⁻ + Cl", "eV": {"ωB97M-V": 4.22, "PBE0-D3(BJ)": 4.34, "r²SCAN-D4": 4.36, "B2GP-PLYP-D3(BJ)": 4.31, "CCSD(T)": 4.2}, "agreement": "They agree on its sign, and span 0.16 eV (4% of ωB97M-V's).", "of_which_eV": {"zero-point": -0.07, "spin–orbit": -0.04}, "dissociation_energy_of_ScCl2(OiPr)⁻_into_these_in_ωB97M-V_eV": 5.47}, {"dissociative attachment": "e⁻ + ScCl2(OiPr) → ScCl(OiPr) + Cl⁻", "eV": {"ωB97M-V": 1.65, "PBE0-D3(BJ)": 1.68, "r²SCAN-D4": 1.73, "B2GP-PLYP-D3(BJ)": 1.77, "CCSD(T)": 1.79}, "agreement": "They agree on its sign, and span 0.14 eV (8% of ωB97M-V's).", "of_which_eV": {"zero-point": -0.04, "spin–orbit": 0.0}, "dissociation_energy_of_ScCl2(OiPr)⁻_into_these_in_ωB97M-V_eV": 2.9}, {"ion pair": "e⁻ + ScCl2(OiPr) → ScCl(OiPr)⁺ + Cl⁻ + e⁻", "eV": {"ωB97M-V": 7.89, "PBE0-D3(BJ)": 7.88, "r²SCAN-D4": 7.82, "B2GP-PLYP-D3(BJ)": 7.99, "CCSD(T)": 8.04}, "agreement": "They agree on its sign, and span 0.22 eV (3% of ωB97M-V's).", "of_which_eV": {"zero-point": -0.02, "spin–orbit": 0.0}}]}, {"parts": [{"species": "ScCl2", "name": "scandium dichloride", "spins": {"ScCl2": "doublet", "ScCl2⁺": "singlet", "ScCl2⁻": "singlet"}, "in_ωB97M-V_eV": {"adiabatic ionisation energy": 7.17, "adiabatic electron affinity": 1.57}}, {"species": "OiPr", "name": "isopropoxyl radical", "spins": {"OiPr": "doublet", "OiPr⁺": "singlet", "OiPr⁻": "singlet"}, "in_ωB97M-V_eV": {"adiabatic ionisation energy, to OiPr⁺ (rearranged)": 5.56, "adiabatic electron affinity": 1.72}, "notes": ["OiPr⁺ has 1 stretched or broken C–H bond (1.89 Å) and 1 new O–H contact at a bonding distance (0.98 Å).", "In the search's def2-SVP, the lowest form with the neutral's bonds is a triplet 4.2 eV higher, which may not be a minimum."]}], "thresholds": [{"bond dissociation energy at 0 K": "ScCl2(OiPr) → ScCl2 + OiPr", "eV": {"ωB97M-V": 5.07, "PBE0-D3(BJ)": 5.08, "r²SCAN-D4": 5.08, "B2GP-PLYP-D3(BJ)": 5.41, "CCSD(T)": 5.63}, "agreement": "They agree on its sign, and span 0.56 eV (11% of ωB97M-V's).", "of_which_eV": {"zero-point": -0.11, "spin–orbit": 0.0}}, {"dissociative ionisation": "e⁻ + ScCl2(OiPr) → ScCl2⁺ + OiPr + 2 e⁻", "eV": {"ωB97M-V": 12.24, "PBE0-D3(BJ)": 12.09, "r²SCAN-D4": 12.02, "B2GP-PLYP-D3(BJ)": 12.42, "CCSD(T)": 12.55}, "agreement": "They agree on its sign, and span 0.53 eV (4% of ωB97M-V's).", "of_which_eV": {"zero-point": -0.09, "spin–orbit": 0.0}, "dissociation_energy_of_ScCl2(OiPr)⁺_into_these_in_ωB97M-V_eV": 2.54}, {"dissociative ionisation": "e⁻ + ScCl2(OiPr) → ScCl2 + OiPr⁺ (rearranged) + 2 e⁻", "eV": {"ωB97M-V": 10.63, "PBE0-D3(BJ)": 10.73, "r²SCAN-D4": 10.76, "B2GP-PLYP-D3(BJ)": 11.0, "CCSD(T)": 11.29}, "agreement": "They agree on its sign, and span 0.66 eV (6% of ωB97M-V's).", "of_which_eV": {"zero-point": -0.06, "spin–orbit": 0.0}, "dissociation_energy_of_ScCl2(OiPr)⁺_into_these_in_ωB97M-V_eV": 0.93}, {"dissociative attachment": "e⁻ + ScCl2(OiPr) → ScCl2⁻ + OiPr", "eV": {"ωB97M-V": 3.5, "PBE0-D3(BJ)": 3.58, "r²SCAN-D4": 3.64, "B2GP-PLYP-D3(BJ)": 3.79, "CCSD(T)": 3.87}, "agreement": "They agree on its sign, and span 0.37 eV (11% of ωB97M-V's).", "of_which_eV": {"zero-point": -0.12, "spin–orbit": 0.0}, "dissociation_energy_of_ScCl2(OiPr)⁻_into_these_in_ωB97M-V_eV": 4.74}, {"dissociative attachment": "e⁻ + ScCl2(OiPr) → ScCl2 + OiPr⁻", "eV": {"ωB97M-V": 3.34, "PBE0-D3(BJ)": 3.45, "r²SCAN-D4": 3.41, "B2GP-PLYP-D3(BJ)": 3.63, "CCSD(T)": 3.8}, "agreement": "They agree on its sign, and span 0.46 eV (14% of ωB97M-V's).", "of_which_eV": {"zero-point": -0.16, "spin–orbit": 0.0}, "dissociation_energy_of_ScCl2(OiPr)⁻_into_these_in_ωB97M-V_eV": 4.59}, {"ion pair": "e⁻ + ScCl2(OiPr) → ScCl2⁻ + OiPr⁺ (rearranged) + e⁻", "eV": {"ωB97M-V": 9.06, "PBE0-D3(BJ)": 9.23, "r²SCAN-D4": 9.32, "B2GP-PLYP-D3(BJ)": 9.38, "CCSD(T)": 9.53}, "agreement": "They agree on its sign, and span 0.47 eV (5% of ωB97M-V's).", "of_which_eV": {"zero-point": -0.07, "spin–orbit": 0.0}}]}], "notes": ["In ωB97M-V the lowest dissociative ionisation here is e⁻ + ScCl2(OiPr) → ScCl2 + OiPr⁺ (rearranged) + 2 e⁻, at 10.63 eV. It's the lowest in the other methods too.", "Of the thresholds given, the lowest whose ion keeps its own bonds is e⁻ + ScCl2(OiPr) → ScCl(OiPr)⁺ + Cl + 2 e⁻, at 11.48 eV.", "In ωB97M-V the lowest dissociative attachment here is e⁻ + ScCl2(OiPr) → ScCl(OiPr) + Cl⁻, at 1.65 eV. It's the lowest in the other methods too."]}, "structures": [{"species": "ScCl2(OiPr)", "spin": "singlet", "in_ωB97X-D3(BJ)": {"parts": [{"part": "Sc", "count": 1, "Hirshfeld_charge_e": 0.72}, {"part": "Cl", "count": 2, "distances_Å": {"Sc–Cl": 2.306}, "Hirshfeld_charge_e": -0.28}, {"part": "OiPr", "count": 1, "distances_Å": {"Sc–O": 1.817}, "Hirshfeld_charge_e": -0.16}], "angles_degrees": {"Cl–Sc–Cl": [123], "Cl–Sc–O": [118, 119]}, "zero_point_energy_eV": 2.752, "atoms_Å": "Sc 0.000 0.000 0.000; Cl -1.766 1.259 0.784; Cl 1.035 -1.642 1.244; C 2.642 0.133 -2.949; C 1.151 0.445 -2.986; C 0.384 -0.455 -3.947; O 0.609 0.306 -1.684; H 3.094 0.271 -3.944; H 3.160 0.795 -2.239; H 2.805 -0.910 -2.633; H 1.007 1.498 -3.288; H 0.508 -1.512 -3.662; H 0.754 -0.329 -4.977; H -0.689 -0.210 -3.934"}}, {"species": "ScCl2(OiPr)⁺", "spin": "doublet", "⟨S²⟩_in_ωB97M-V": 0.76, "starts_relaxed": {"by the learned potential": 26, "by DFT": 3}, "in_ωB97X-D3(BJ)": {"parts": [{"part": "Sc", "count": 1, "Hirshfeld_charge_e": 0.85, "Hirshfeld_spin": 0.01}, {"part": "Cl", "count": 2, "distances_Å": {"Sc–Cl": 2.221}, "Hirshfeld_charge_e": -0.15, "Hirshfeld_spin": 0.01}, {"part": "OiPr", "count": 1, "distances_Å": {"Sc–O": 2.035}, "Hirshfeld_charge_e": 0.46, "Hirshfeld_spin": 0.96}], "angles_degrees": {"Cl–Sc–Cl": [120], "Cl–Sc–O": [104, 109]}, "zero_point_energy_eV": 2.677, "atoms_Å": "Sc 0.000 0.000 0.000; Cl -2.177 -0.224 -0.380; Cl 1.243 -1.784 0.487; C 2.726 -0.043 -2.814; C 1.156 0.419 -2.916; C 0.290 -0.690 -3.469; O 0.879 0.793 -1.656; H 2.986 -0.281 -3.855; H 3.329 0.787 -2.427; H 2.770 -0.926 -2.164; H 1.251 1.321 -3.557; H 0.352 -1.594 -2.840; H 0.607 -0.954 -4.488; H -0.759 -0.354 -3.508"}}, {"species": "ScCl2(OiPr)⁻", "spin": "doublet", "⟨S²⟩_in_ωB97M-V": 0.75, "starts_relaxed": {"by the learned potential": 26, "by DFT": 3}, "in_ωB97X-D3(BJ)": {"parts": [{"part": "Sc", "count": 1, "Hirshfeld_charge_e": 0.22, "Hirshfeld_spin": 0.93}, {"part": "Cl", "count": 2, "distances_Å": {"Sc–Cl": 2.417}, "Hirshfeld_charge_e": -0.42, "Hirshfeld_spin": 0.02}, {"part": "OiPr", "count": 1, "distances_Å": {"Sc–O": 1.916}, "Hirshfeld_charge_e": -0.39, "Hirshfeld_spin": 0.03}], "angles_degrees": {"Cl–Sc–Cl": [122], "Cl–Sc–O": [119]}, "zero_point_energy_eV": 2.706, "atoms_Å": "Sc 0.000 0.000 0.000; Cl 0.573 -1.603 -1.717; Cl -0.655 -0.682 2.226; C -1.406 3.757 -0.801; C 0.014 3.183 -0.858; C 0.604 3.299 -2.268; O 0.022 1.866 -0.434; H -2.064 3.193 -1.484; H -1.811 3.657 0.219; H -1.428 4.823 -1.089; H 0.649 3.793 -0.176; H -0.007 2.716 -2.977; H 0.641 4.349 -2.609; H 1.625 2.885 -2.284"}}], "notes_on_the_results": {"doubts": ["ωB97M-V is 0.66 eV from CCSD(T) for e⁻ + ScCl2(OiPr) → ScCl2 + OiPr⁺ (rearranged) + 2 e⁻ (and over 0.35 eV for 4 more thresholds), so the main value is unsure.", "In the reference determinant of CCSD(T), ScCl(OiPr)⁻ is a mixture of spins (⟨S²⟩ is 0.38, against 0.00 for a pure singlet), which makes CCSD(T) less sure.", "In the reference determinant of CCSD(T), ScCl2⁻ is a mixture of spins (⟨S²⟩ is 0.34, against 0.00 for a pure singlet), which makes CCSD(T) less sure."]}, "run_times": ["ωB97X-D3(BJ) relaxations of a neutral species, with its vibrations, and its single points in four functionals and with spin–orbit coupling, and its ions at that structure, its Hartree–Fock orbitals and its dipole in small fields, in PySCF, 2 runs (13 to 14 atoms): 749 to 1,109 s each on 8 vCPUs (AMD EPYC).", "CCSD(T) in a quadruple-zeta basis, in PySCF, 6 runs (14 atoms): 705 to 7,160 s each on 32 vCPUs (AMD EPYC, Intel Xeon).", "search over the ions' shapes, conformers and spins, with the learned potential OrbMol-v2, 4 runs (3 to 14 atoms): 20 to 86 s each on 4 vCPUs (AMD EPYC).", "ωB97X-D3(BJ) relaxations of a cation, with its vibrations, and its single points in four functionals and with spin–orbit coupling, in PySCF, 2 runs (13 to 14 atoms): 334 to 1,229 s each on 8 vCPUs (AMD EPYC, Intel Xeon).", "ωB97X-D3(BJ) relaxations of an anion, with its vibrations, and its single points in four functionals and with spin–orbit coupling, in PySCF, 2 runs (13 to 14 atoms): 951 to 1,881 s each on 8 vCPUs (AMD EPYC, Intel Xeon).", "search over shapes, conformers and spins, with the learned potential OrbMol-v2 (13 atoms): 27 s on 4 vCPUs (AMD EPYC).", "CCSD(T) in a quadruple-zeta basis, in PySCF, 6 runs (13 atoms): 289 to 6,438 s each on 16 vCPUs (AMD EPYC).", "ωB97X-D3(BJ) relaxations of a neutral species, with its vibrations, and its single points in four functionals and with spin–orbit coupling, and its ions at that structure, its Hartree–Fock orbitals and its dipole in small fields, in PySCF, 3 runs (1 to 11 atoms): 20 to 657 s each on 4 vCPUs (AMD EPYC).", "CCSD(T) in a quadruple-zeta basis, in PySCF, 3 runs (1 atoms): 6 to 10 s each on 4 vCPUs (AMD EPYC).", "ωB97X-D3(BJ) relaxations of a cation, with its vibrations, and its single points in four functionals and with spin–orbit coupling, in PySCF, 3 runs (1 to 11 atoms): 14 to 291 s each on 4 vCPUs (AMD EPYC).", "ωB97X-D3(BJ) relaxations of an anion, with its vibrations, and its single points in four functionals and with spin–orbit coupling, in PySCF, 3 runs (1 to 11 atoms): 13 to 475 s each on 4 vCPUs (AMD EPYC).", "CCSD(T) in a quadruple-zeta basis, in PySCF, 6 runs (3 to 11 atoms): 49 to 615 s each on 8 vCPUs (AMD EPYC)."]}